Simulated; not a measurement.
{"formula": "Cs2KRhF6", "space_group": "Fm-3m", "property": "Seebeck coefficient against doping and temperature", "of": {"carriers": "electrons"}, "method": {"name": "Boltzmann equation at a constant relaxation time, on r²SCAN's bands with spin–orbit coupling", "program": "The DFT code and BoltzTraP2 26.3.1", "known_error": "In our only tests with gaps over 1 eV in r²SCAN, on three oxides and TiCoSb, whose gaps reach 2.2 eV, it fell short of all 14 measured coefficients, typically by a third."}, "notes": ["BoltzTraP2 interpolated the bands from 29 k-points that symmetry leaves distinct, and misses further points near the edges by about 1 meV.", "Each mass is that of one parabolic band with as many electrons and the same conductivity or Seebeck coefficient.", "While one sign of carrier conducts, the coefficient depends on how the relaxation time changes with energy, and not on its length. The second set of values has scattering in proportion to the density of states, which in doped crystals missed measurements by more, nearly always falling short, and sometimes had the wrong sign.", "Doping only moves the Fermi level in the static crystal's bands, which is crude at 10²¹ per cm³. Phonon drag and polarons are left out, and whether the crystal can be so doped or so heated isn't calculated.", "The remaining notes are on the crystal's structure and ground state.", "In our tests on compounds of Rh, Ir, Pd, Pt or Au with oxygen or a halogen, the gap in r²SCAN was typically 30 to 50% narrower than HSE06's, which may itself be too wide."], "caution": "Some of these results are doubtful; see the notes after them.", "structure": {"cell": {"a": 9.062}, "sites": [["Cs", "8c", 0.25, 0.25, 0.25], ["K", "4a", 0, 0, 0], ["Rh", "4b", 0.5, 0.5, 0.5], ["F", "24e", 0.2804, 0, 0]], "relaxed_in": "r²SCAN", "starting_structure": "a calculated one from the Materials Project"}, "values": {"net_doping_per_cm3": [1e+18, 1e+19, 1e+20, 1e+21], "seebeck_coefficient_microvolt_per_K": {"300 K": [-727, -529, -332, -141], "600 K": [-790, -592, -393, -195], "900 K": [-816, -618, -419, -219]}, "seebeck_coefficient_with_scattering_by_density_of_states_microvolt_per_K": {"300 K": [-669, -471, -276, -102], "600 K": [-750, -552, -354, -157], "900 K": [-785, -587, -388, -188]}, "conductivity_over_relaxation_time_1e18_per_ohm_m_s": {"300 K": [0.0075, 0.075, 0.74, 6.4], "600 K": [0.0043, 0.043, 0.43, 3.8], "900 K": [0.0028, 0.028, 0.27, 2.5]}, "fermi_level_above_the_conduction_band_bottom_eV": {"300 K": [-0.16, -0.1, -0.04, 0.03], "600 K": [-0.38, -0.27, -0.15, -0.02], "900 K": [-0.63, -0.45, -0.27, -0.09]}, "conductivity_mass_in_electron_masses": {"300 K": [3.7, 3.7, 3.8, 4.4], "600 K": [6.5, 6.5, 6.6, 7.3], "900 K": [10, 10, 10, 11]}, "seebeck_mass_in_electron_masses": {"300 K": [6.1, 6.1, 6.1, 5.6], "600 K": [5.0, 5.0, 4.9, 4.6], "900 K": [4.1, 4.1, 4.0, 3.8]}, "highest_power_factor_over_relaxation_time_1e10_W_per_m_K2_s": {"300 K": 14, "600 K": 15, "900 K": 12}, "doping_at_that_power_factor_per_cm3": {"300 K": 6e+20, "600 K": 1e+21, "900 K": 1e+21}, "seebeck_coefficient_at_that_power_factor_microvolt_per_K": {"300 K": -181, "600 K": -195, "900 K": -219}, "gap_of_these_bands_eV": 2.65}, "ground_state": {"method": "r²SCAN", "program": "dft", "energy_above_hull_meV_per_atom": 0, "magnetic_order": "none"}, "notes_on_the_results": {"notes": ["The bands have a gap of 2.65 eV, against a gap of 2.75 eV without spin–orbit coupling.", "Within 0.3 eV of their bottom, the conduction bands have minima at X (3 valleys), at Γ (one valley, shared by 2 bands, 0.13 eV higher) and at X (3 valleys, 0.15 eV higher). Valleys with a barrier of under 15 meV between them count as one.", "The highest power factor is sought among the dopings of 10¹⁷ to 10²¹ per cm³ that give the coefficient the carriers' own sign, and leave the Fermi level within 0.5 eV of the gap. At 600 and 900 K it is still rising at one of those limits."]}, "run_times": {"this_property": ["r²SCAN+SOC single point with band energies, 2 runs (10 atoms, 4×4×4 k-mesh): 7 s (bands at 16 k-points) and 11 s (bands at 37 k-points) on 16 vCPUs (AMD EPYC).", "BoltzTraP2, band interpolation and Boltzmann transport (10 atoms, 5 bands, 29 irreducible k-points): 6 s on 4 vCPUs (AMD EPYC).", "BoltzTraP2, band interpolation and search for valleys (10 atoms, 5 bands, 29 irreducible k-points): 3 s on 4 vCPUs (AMD EPYC).", "Together these used 5.4 vCPU-minutes."]}}